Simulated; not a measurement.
{"formula": "SrO", "space_group": "P6_3/mmc", "property": "large polarons", "method": {"name": "r²SCAN, by Fröhlich's model and Feynman's solution of it, from the band masses, the Born charges and the vibrations at Γ", "program": "dft", "known_error": "In our tests on six simple semiconductors and halides, the electrons' coupling lay within 20% of the value that follows from measurements in five (listed by Devreese, arXiv:cond-mat/0004497) and was half of it in CuCl (whose measured phonon we took from memory), and holes, edges of d or f bands and compounds of Pb, Bi or Po weren't tested."}, "notes": ["Masses are in electron masses, at the polar phonons' energy from each band edge, and α is the Fröhlich coupling. The model leaves out short-range forces, which can trap a carrier whatever its α.", "The remaining notes are on the crystal's structure and ground state.", "The gap in r²SCAN is typically 20 to 30% too narrow, by our tests."], "values": {"electron_frohlich_coupling": null, "electron_polaron_binding_meV": null, "electron_polaron_mass_m_e": null, "hole_frohlich_coupling": 3.88, "hole_polaron_binding_meV": 239, "hole_polaron_mass_m_e": null, "mean_longitudinal_polar_phonon_meV": 58}, "structure": {"cell": {"a": 3.609, "c": 48.526}, "sites": [["Sr", "2a", 0, 0, 0], ["Sr", "2c", "1/3", "2/3", 0.25], ["Sr", "4e", 0, 0, 0.1254], ["Sr", "4f", "1/3", "2/3", 0.0627], ["Sr", "4f", "1/3", "2/3", 0.6873], ["O", "4e", 0, 0, 0.2181], ["O", "4f", "1/3", "2/3", 0.1564], ["O", "4f", "1/3", "2/3", 0.5309], ["O", "4f", "1/3", "2/3", 0.5946]], "relaxed_in": "r²SCAN", "starting_structure": "a guess, made by putting other elements into another crystal's structure, and relaxing or resizing it with learned potentials"}, "ground_state": {"method": "r²SCAN", "program": "dft", "energy_above_hull_meV_per_atom": 37, "magnetic_order": "none"}, "notes_on_the_results": {"notes": ["ε∞ is 3.56 and ε₀ is 15.4, and 1/ε∞ − 1/ε₀, as a mean over directions, is 0.216. The longitudinal polar modes that screen most lie at about 58 meV.", "Electrons, at M: the conductivity mass is 0.72, and α uses ⟨√m⟩² = 0.70. Summed over the polar modes, α is 2.76, and with a mean phonon of 58 meV the length √(ħ/2mω) is 9.7 Å. The polaron is bound by 167 meV, and its mass is 1.3. The band is no ellipsoid, and by a rough estimate its warping could change the polaron's mass by a tenth to a fifth. None of these numbers for the electrons counts as a value, since in r²SCAN another valley at M, or a flat stretch of the band, lies within 0.05 eV of their edge, and the model leaves that out.", "Holes, at Γ: the conductivity mass is 1.7, and α uses ⟨√m⟩² = 1.4. Summed over the polar modes, α is 3.88, and with a mean phonon of 58 meV the length √(ħ/2mω) is 6.9 Å. The polaron is bound by 239 meV, and its mass is 4.8. With the band's anisotropy, the coupling adds to the polaron's mass, to first order, as α = 4.55 would in a round band. By direction and band, the masses run from about 0.53 to 2.3 or more, so one mass stands for them only roughly. Another valley at M, 0.13 eV further from the gap, is left out. By another interpolation of the bands, summed over the whole zone with any other valleys, the conductivity mass is about 1.5 or less instead, so the polaron's mass counts as no value.", "Each band within 0.12 eV of an edge is calculated out to 0.4 Å⁻¹ from it, and interpolated smoothly between the calculated directions. The conductivity mass is from the carriers' mean squared speed in those bands, by Boltzmann's weights. Their kT is set to two fifths of the phonons' energy, so that a parabolic band's current would be carried at that energy.", "For the coupling and the range of masses, a band is taken as a parabola in each direction, which understates α and the polaron's mass where it flattens further out. Where it doesn't reach the phonons' energy, the parabola is fitted where it comes nearest to that, and is rough. In the coupling, a split-off band counts by its Boltzmann factor at 300 K, or is left out if it's over 0.04 eV away and flat in some direction. A polaron's mass is the conductivity mass times the factor that Feynman's whole solution gives for the ellipsoid that best fits its band.", "The remaining notes are on the crystal's structure and ground state.", "The crystal's relaxation began in space group Cmcm with 32 atoms in the primitive cell, and ended within 0.03 Å of the higher symmetry of space group P6_3/mmc.", "The crystal lies 37 meV per atom above another structure of this formula, a measured one (COD 7200689) in space group Fm-3m."]}, "run_times": {"this_property": ["r²SCAN DFPT Γ-point phonons, permittivity and Born charges with their ground state (32 atoms, 49 k-points, further k-points of its own for the field's response): 2.9 min on 16 vCPUs (AMD EPYC).", "r²SCAN single point with band energies, 8 runs (32 atoms, 49 k-points): from 12 s (bands at 5 k-points) to 43 s (bands at 91 k-points) on 16 vCPUs (AMD EPYC), summing to 2.6 min.", "r²SCAN single point with band energies (32 atoms, 49 k-points, bands at 169 k-points): 52 s on 16 vCPUs (Intel Xeon).", "Together these used 1.7 vCPU-hours."]}}